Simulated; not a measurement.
{"material": "amorphous SiO₂/largely crystalline HfO₂ with an oxide layer of 75% Sm and 25% Rb", "family": "dipole layers between amorphous silica and largely crystalline hafnia", "design": {"dopant": "Rb", "codopant": "Sm", "share": 75}, "added_cations_1e14_per_cm2": {"Rb": 1.81, "Sm": 5.44}, "method": "Learned potentials made this structure. NEP89 quenched the two films, and PET-MAD relaxed them, and then, with every mass set to 25 u, melted the middle of the stack at 5000 K, held it at 3200 K for 4.5 ps, cooled it to 1400 K in 9 ps and then to 100 K, and relaxed it. r²SCAN in our DFT code at 500 eV (PAW, Γ point, dipole correction) then relaxed it for up to 12 steps, towards 0.12 eV/Å. Atoms tagged 0 stayed where the potentials put them, and those tagged 2 moved as one body. The undoped stacks' and crystalline oxides' values were calculated beforehand in our DFT code, with the same PAW files. A threshold shift is the vacuum step of a blank, which is the same stack with a layer of HfO₂, less this stack's. The learned potential is poor for open 4f shells, so it melted Y in place of Sm, and only the DFT relaxation tells the two apart. There Sm is trivalent, with its 4f electrons held in the core, so their levels are left out of the gap.", "check_against_measurements": "This method missed its check: for six elements, differences between mean shifts were 0.32 V off, where 0.25 was allowed and predicting no change gives 0.44. That supports a large change's direction, and not its size. The other quantities are unchecked. No measured shift was compared for Rb. No measured shift was compared for Sm.", "limits": "There is no silicon channel, gate metal or fixed charge, and the layer was put at the interface by hand. The potentials have no explicit long-range electrostatics. PET-MAD's energies favour large dipoles more than r²SCAN's do, so it probably exaggerates differences between layers. The slab's free faces can set its gap. The melt's height is fixed by an assumed volume for each oxide, which the added thickness mostly repeats.", "note": "This is one small glass. Its step scatters from glass to glass by 0.6 to 1.2 V, depending on the layer, so only the mean of many is a prediction. A state's shares are as our DFT code divides it among the atoms, and another division would give other shares.", "caution": "Some of these results are doubtful; see the notes after them.", "zero_of_the_shifts": "The blank only adds HfO₂ to HfO₂, which should shift nothing, yet its vacuum step lies 0.26 ± 0.05 V from that of the stack with no layer, for an unknown cause. So the zero of these shifts is unsure by about that much, and those from the blank were mostly more negative than the measured ones.", "threshold_shift_of_all_cells_V": {"mean": -0.799, "standard_error": 0.088, "cells": 126, "mean_from_the_stack_with_no_layer": -0.53}, "r2SCAN": {"vacuum_step_hafnia_less_silica_eV": -0.527, "slab_gap_eV": 4.155, "highest_filled_state_shares": {"O": 0.94, "Si": 0.0, "Hf": 0.04, "Rb": 0.01, "Sm": 0.01}, "lowest_empty_state_shares": {"O": 0.4, "Si": 0.0, "Hf": 0.6, "Rb": 0.0, "Sm": 0.0}, "threshold_shift_V": -1.099, "largest_force_left_eV_per_angstrom": 0.148, "dopants": {"Rb": {"effective_coordination_number": 3.82, "oxygen_bond_angstrom": 2.872, "share_of_its_oxygens_on_Si": 0.67, "share_of_its_oxygens_on_Hf": 0.33}, "Sm": {"effective_coordination_number": 5.38, "oxygen_bond_angstrom": 2.305, "share_of_its_oxygens_on_Si": 0.3, "share_of_its_oxygens_on_Hf": 0.74}}, "Si_O_Si_bridges": 44, "oxygens_on_one_Si": 8, "O_O_bonds": 0}, "structure_from_the_learned_potentials": {"cell_angstrom": [10.5, 10.5, 30.0], "elements": "O O O Si O Si Si Si O O O O O O Si O Si Si O O O O O O Si O Si O O Si Si Si O Si O O O Si Si O O O O O O O O Si O O O Si O Si O O O O O O Si O Si O Si O Si O Si O Si O O O O O O O Hf O O O O O O Hf Hf Hf O Hf O Hf O O Hf O O O O O O O O O O Hf O O Hf O O O O Hf O Hf Hf O O O O Hf O Hf O O Hf O O O Hf Hf O O Hf Hf Hf Hf O Hf Hf O O Hf Rb O Rb Sm Sm Sm O Sm O Sm Sm O O O O O O O", "tags": "101000111111111001111000110001010101111100111011101011100000001001110000112112112122122211111222121211211222112211112222212112211111212222212221111111111111111111", "positions_angstrom": [[3.702, 7.829, 10.854], [4.009, 0.845, 6.067], [1.346, 2.079, 12.454], [4.506, 9.771, 6.182], [3.148, 3.468, 6.534], [2.521, 4.906, 7.131], [3.402, 4.882, 10.055], [9.048, 2.987, 9.581], [5.379, 10.244, 12.679], [1.256, 8.065, 10.235], [9.324, 2.692, 12.864], [0.845, 9.75, 16.115], [2.192, 5.681, 10.719], [7.935, 6.677, 14.23], [5.291, 1.384, 12.577], [4.399, 2.02, 8.427], [7.486, 9.611, 6.374], [3.767, 1.881, 10.002], [2.15, 10.286, 12.983], [2.562, 0.817, 10.479], [7.813, 9.905, 12.005], [7.993, 0.663, 6.232], [10.472, 0.589, 6.617], [8.596, 8.468, 5.959], [6.311, 9.408, 11.652], [6.12, 7.768, 11.728], [9.773, 7.464, 6.515], [3.448, 8.718, 5.471], [9.188, 4.302, 8.644], [1.529, 0.581, 11.751], [3.411, 1.947, 7.13], [7.38, 5.176, 14.669], [0.634, 7.739, 5.626], [0.178, 3.139, 12.02], [2.069, 1.305, 7.788], [10.484, 0.013, 11.6], [1.997, 7.214, 12.772], [9.092, 7.767, 14.576], [2.225, 7.226, 11.209], [7.883, 3.172, 10.729], [2.666, 6.396, 6.423], [0.243, 10.16, 9.012], [9.637, 8.592, 13.244], [3.157, 3.338, 10.373], [0.502, 4.597, 12.532], [9.349, 5.873, 6.442], [5.908, 9.803, 10.126], [9.329, 9.388, 11.852], [9.275, 8.492, 10.497], [8.902, 1.745, 8.51], [5.006, 1.712, 11.007], [9.834, 4.478, 7.156], [4.813, 5.477, 10.707], [7.811, 3.074, 12.378], [10.428, 2.86, 10.439], [1.863, 9.152, 7.311], [10.144, 7.732, 8.092], [6.03, 9.548, 5.601], [9.42, 3.087, 6.351], [0.948, 4.583, 7.305], [9.185, 1.55, 6.91], [3.348, 5.159, 8.488], [5.114, 7.086, 10.617], [7.209, 9.273, 7.936], [2.166, 7.961, 6.197], [6.794, 1.937, 12.856], [10.482, 8.592, 9.415], [7.402, 4.429, 13.188], [1.078, 0.036, 7.672], [4.611, 9.432, 7.78], [5.838, 8.989, 8.734], [5.655, 7.423, 9.123], [5.346, 1.068, 20.886], [4.5, 6.107, 19.227], [1.719, 4.341, 24.477], [3.114, 8.158, 20.584], [6.908, 5.929, 18.146], [4.158, 0.832, 24.527], [2.694, 9.971, 17.074], [1.713, 2.491, 19.496], [1.754, 2.594, 22.52], [8.406, 1.689, 20.164], [1.718, 0.84, 24.473], [6.971, 7.835, 24.477], [0.316, 0.651, 20.86], [5.596, 4.335, 23.003], [0.347, 4.337, 23.001], [8.264, 6.084, 24.101], [0.228, 4.378, 20.939], [10.262, 2.606, 20.092], [1.52, 8.664, 18.427], [10.1, 6.206, 20.041], [9.846, 6.45, 18.012], [4.161, 4.334, 24.528], [5.595, 0.833, 23.004], [9.408, 0.836, 24.529], [1.705, 6.059, 19.4], [1.756, 9.585, 22.519], [2.667, 1.46, 16.887], [9.411, 4.336, 24.527], [8.392, 7.408, 20.324], [3.341, 4.177, 21.097], [9.727, 2.588, 22.711], [3.092, 0.22, 19.893], [9.498, 9.608, 18.567], [8.262, 9.583, 24.103], [9.732, 9.589, 22.714], [4.479, 2.583, 22.714], [2.97, 7.009, 18.016], [4.171, 8.873, 18.113], [7.006, 6.086, 22.518], [9.73, 6.086, 22.708], [3.151, 5.099, 17.158], [6.607, 2.571, 20.051], [8.513, 4.852, 19.859], [8.498, 4.647, 17.81], [8.261, 2.585, 24.104], [4.48, 9.582, 22.711], [7.007, 9.58, 22.52], [6.97, 4.338, 24.474], [1.72, 7.834, 24.471], [4.815, 9.467, 19.983], [1.757, 6.082, 22.515], [10.189, 8.473, 17.234], [4.638, 2.814, 19.022], [4.481, 6.083, 22.711], [0.345, 0.839, 23.004], [7.075, 3.225, 18.125], [5.692, 7.81, 20.923], [0.335, 7.925, 20.934], [1.541, 9.478, 20.341], [3.433, 2.3, 20.492], [9.412, 7.834, 24.524], [10.115, 3.388, 18.185], [0.348, 7.835, 22.999], [5.599, 7.833, 23.004], [3.012, 6.083, 24.099], [3.01, 2.585, 24.102], [4.16, 7.833, 24.528], [6.786, 6.214, 20.169], [3.012, 9.582, 24.101], [7.004, 2.584, 22.521], [6.968, 0.834, 24.474], [3.153, 6.054, 20.807], [3.843, 4.983, 13.682], [3.406, 10.005, 15.274], [6.524, 10.284, 16.53], [1.811, 3.38, 17.473], [1.828, 8.562, 14.409], [2.496, 1.457, 14.592], [6.081, 4.349, 20.852], [0.086, 4.865, 14.574], [8.612, 4.606, 15.638], [5.236, 4.576, 17.617], [8.37, 9.719, 20.368], [1.413, 3.408, 15.278], [10.486, 7.043, 15.067], [4.27, 2.068, 13.59], [6.007, 5.016, 15.452], [2.587, 7.645, 16.227], [8.67, 8.682, 15.822], [6.576, 9.895, 19.26]]}, "structure_after_r2SCAN": {"cell_angstrom": [10.5, 10.5, 30.0], "elements": "O O O Si O Si Si Si O O O O O O Si O Si Si O O O O O O Si O Si O O Si Si Si O Si O O O Si Si O O O O O O O O Si O O O Si O Si O O O O O O Si O Si O Si O Si O Si O Si O O O O O O O Hf O O O O O O Hf Hf Hf O Hf O Hf O O Hf O O O O O O O O O O Hf O O Hf O O O O Hf O Hf Hf O O O O Hf O Hf O O Hf O O O Hf Hf O O Hf Hf Hf Hf O Hf Hf O O Hf Rb O Rb Sm Sm Sm O Sm O Sm Sm O O O O O O O", "tags": "101000111111111001111000110001010101111100111011101011100000001001110000112112112122122211111222121211211222112211112222212112211111212222212221111111111111111111", "positions_angstrom": [[3.736, 7.794, 11.019], [4.009, 0.845, 6.067], [1.467, 2.156, 12.365], [4.506, 9.771, 6.182], [3.148, 3.468, 6.534], [2.521, 4.906, 7.131], [3.481, 4.879, 10.055], [9.085, 2.983, 9.572], [5.515, 10.328, 12.659], [1.338, 8.014, 10.199], [9.43, 2.454, 12.757], [1.439, 10.068, 15.972], [2.261, 5.638, 10.739], [8.513, 6.822, 14.221], [5.396, 1.468, 12.533], [4.399, 2.02, 8.427], [7.486, 9.611, 6.374], [3.878, 1.896, 10.001], [2.363, 10.384, 12.882], [2.678, 0.833, 10.406], [7.919, 9.997, 11.914], [7.993, 0.663, 6.232], [10.472, 0.589, 6.617], [8.596, 8.468, 5.959], [6.414, 9.468, 11.627], [6.196, 7.823, 11.72], [9.773, 7.464, 6.515], [3.448, 8.718, 5.471], [9.188, 4.302, 8.644], [1.664, 0.653, 11.689], [3.411, 1.947, 7.13], [8.009, 5.309, 14.675], [0.634, 7.739, 5.626], [0.203, 3.083, 11.928], [2.069, 1.305, 7.788], [10.637, 0.081, 11.518], [1.939, 7.087, 12.814], [9.504, 8.052, 14.641], [2.234, 7.165, 11.241], [7.97, 3.229, 10.749], [2.666, 6.396, 6.423], [0.243, 10.16, 9.012], [9.823, 8.855, 13.258], [3.283, 3.345, 10.398], [0.323, 4.6, 12.316], [9.349, 5.873, 6.442], [5.925, 9.809, 10.112], [9.457, 9.503, 11.83], [9.388, 8.497, 10.55], [8.902, 1.745, 8.51], [5.168, 1.722, 10.936], [9.834, 4.478, 7.156], [4.888, 5.497, 10.695], [7.99, 3.104, 12.401], [10.496, 2.782, 10.34], [1.863, 9.152, 7.311], [10.144, 7.732, 8.092], [6.03, 9.548, 5.601], [9.42, 3.087, 6.351], [0.948, 4.583, 7.305], [9.185, 1.55, 6.91], [3.348, 5.159, 8.488], [5.161, 7.115, 10.648], [7.209, 9.273, 7.936], [2.166, 7.961, 6.197], [6.846, 2.105, 12.898], [10.539, 8.579, 9.419], [7.849, 4.505, 13.231], [1.078, 0.036, 7.672], [4.611, 9.432, 7.78], [5.838, 8.989, 8.734], [5.655, 7.423, 9.123], [6.045, 1.413, 20.907], [5.177, 6.498, 19.243], [2.418, 4.7, 24.472], [3.792, 8.5, 20.508], [7.611, 6.287, 18.136], [4.856, 1.191, 24.522], [3.344, 10.268, 16.984], [2.396, 2.852, 19.518], [2.453, 2.953, 22.515], [9.099, 2.071, 20.171], [2.416, 1.2, 24.468], [7.669, 8.194, 24.473], [0.976, 0.982, 20.843], [6.294, 4.694, 22.999], [1.046, 4.696, 22.997], [8.962, 6.443, 24.097], [0.918, 4.743, 20.942], [10.95, 2.965, 20.12], [2.137, 9.067, 18.387], [10.788, 6.561, 20.03], [10.536, 6.79, 17.995], [4.859, 4.693, 24.523], [6.294, 1.192, 23.0], [10.107, 1.196, 24.524], [2.388, 6.412, 19.422], [2.455, 9.944, 22.514], [3.123, 1.752, 16.858], [10.11, 4.695, 24.522], [9.092, 7.748, 20.296], [4.044, 4.53, 21.112], [10.425, 2.947, 22.707], [3.776, 0.586, 19.979], [10.107, 10.011, 18.418], [8.96, 9.942, 24.098], [10.43, 9.948, 22.709], [5.177, 2.942, 22.709], [3.645, 7.42, 18.089], [4.83, 9.302, 18.108], [7.704, 6.445, 22.513], [10.428, 6.445, 22.703], [3.786, 5.552, 17.148], [7.299, 2.912, 20.056], [9.202, 5.22, 19.848], [9.173, 4.99, 17.792], [8.959, 2.944, 24.099], [5.179, 9.942, 22.706], [7.705, 9.939, 22.516], [7.669, 4.697, 24.469], [2.418, 8.193, 24.466], [5.518, 9.858, 19.987], [2.455, 6.441, 22.51], [10.793, 8.797, 17.168], [5.314, 3.093, 19.029], [5.179, 6.442, 22.706], [1.043, 1.198, 22.999], [7.789, 3.554, 18.144], [6.394, 8.193, 20.91], [1.008, 8.304, 20.919], [2.238, 9.835, 20.328], [4.106, 2.642, 20.511], [10.11, 8.193, 24.519], [10.748, 3.722, 18.227], [1.046, 8.194, 22.994], [6.297, 8.192, 22.999], [3.71, 6.442, 24.095], [3.709, 2.944, 24.098], [4.859, 8.192, 24.523], [7.487, 6.574, 20.16], [3.71, 9.941, 24.097], [7.702, 2.943, 22.516], [7.666, 1.193, 24.469], [3.844, 6.393, 20.828], [4.591, 4.962, 13.728], [3.968, 10.339, 15.161], [7.249, 10.82, 16.582], [2.409, 3.799, 17.439], [2.45, 8.718, 14.359], [2.571, 1.64, 14.588], [6.764, 4.703, 20.82], [0.74, 5.364, 14.276], [9.298, 4.829, 15.599], [5.879, 4.901, 17.648], [9.119, 10.098, 20.369], [1.997, 3.84, 15.15], [10.971, 7.492, 15.14], [4.33, 2.22, 13.426], [6.651, 5.189, 15.482], [3.248, 8.036, 16.282], [9.09, 8.938, 15.9], [7.238, 10.315, 19.235]]}, "notes_on_the_results": {"known_limit": "Where our DFT code holds a lanthanide's 4f shell in the core, it uses pslibrary's PAW files with an added f projector. That projector was set by agreement with VASP, so a repeat in VASP isn't wholly independent. "}, "run_times": ["melt and quench of 2 cells with the learned potential PET-MAD, 64 runs (162 atoms): 2,104 to 6,999 s each on 4 vCPUs (AMD EPYC, Intel Xeon).", "r²SCAN relaxation in our DFT code, 127 runs (162 atoms): 196 to 1,359 s each on 16 vCPUs (AMD EPYC, Intel Xeon).", "HSE06 single point in our DFT code, 4 runs (162 atoms): 490 to 1,117 s each on 16 vCPUs (AMD EPYC, Intel Xeon)."]}